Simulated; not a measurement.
{"series": "Ions by the loss of OEt from AlHₙ(OEt), in the gas", "what_changes": "the number of H ligands, n", "about": "These values are gathered from the members' own records, and the series may have further members that aren't given here. A pair of members is compared in the methods that have both. The methods disagree on it if two put it in opposite orders, each by more than any stated margin, and it's otherwise too close to tell if one is within that margin. Signs are counted likewise. A percentage is null where the mean size is within the margin. Agreement between methods doesn't show that they're right.", "quantities": [{"quantity": "the threshold at 0 K of dissociative attachment, with the electron on what is lost, in eV", "methods_and_checks": ["A threshold is the least energy that an electron has to bring for the parts at rest, with no barrier or resonance calculated, and a negative one means that the step gives out energy. Single points in PySCF, in a triple-zeta basis with diffuse functions (quadruple zeta for CCSD(T)), on ωB97X-D3(BJ) structures, with a shared spin–orbit shift and, unless the value is vertical, zero-point energy. A member may never have been made. Each ion has the lowest form that any start reached. Other isomers weren't searched for, and may lie lower. Thresholds of attachment aren't checked against measurements."], "members": [{"member": "e⁻ + Al(OEt) → Al + OEt⁻", "ωB97M-V": 3.49, "PBE0-D3(BJ)": 3.3, "r²SCAN-D4": 3.28, "B2GP-PLYP-D3(BJ)": 3.43, "CCSD(T)": 3.42}, {"member": "e⁻ + AlH(OEt) → AlH + OEt⁻", "ωB97M-V": 1.67, "PBE0-D3(BJ)": 1.9, "r²SCAN-D4": 2.04, "B2GP-PLYP-D3(BJ)": 1.89, "CCSD(T)": 1.78}, {"member": "e⁻ + AlH2(OEt) → AlH2 + OEt⁻", "ωB97M-V": 3.4, "PBE0-D3(BJ)": 3.16, "r²SCAN-D4": 3.13, "B2GP-PLYP-D3(BJ)": 3.35, "CCSD(T)": 3.36}], "agreement": {"margin": 0.05, "all methods": {"on_each_member's_sign": {"agree": 3, "disagree": 0}, "on_each_pair's_order": {"agree": 3, "disagree": 0}}, "PBE0-D3(BJ) against ωB97M-V": {"on_each_member's_sign": {"agree": 3, "disagree": 0}, "on_each_pair's_order": {"agree": 3, "disagree": 0}, "mean_difference": -0.0667, "mean_absolute_difference_as_percent_of_the_mean_size": 7.7, "mean_absolute_difference_in_changes_between_members_as_percent_of_their_mean_size": 25.8}, "r²SCAN-D4 against ωB97M-V": {"on_each_member's_sign": {"agree": 3, "disagree": 0}, "on_each_pair's_order": {"agree": 3, "disagree": 0}, "mean_difference": -0.0367, "mean_absolute_difference_as_percent_of_the_mean_size": 9.9, "mean_absolute_difference_in_changes_between_members_as_percent_of_their_mean_size": 35.2}, "B2GP-PLYP-D3(BJ) against ωB97M-V": {"on_each_member's_sign": {"agree": 3, "disagree": 0}, "on_each_pair's_order": {"agree": 3, "disagree": 0}, "mean_difference": 0.0367, "mean_absolute_difference_as_percent_of_the_mean_size": 3.9, "mean_absolute_difference_in_changes_between_members_as_percent_of_their_mean_size": 15.4}, "CCSD(T) against ωB97M-V": {"on_each_member's_sign": {"agree": 3, "disagree": 0}, "on_each_pair's_order": {"agree": 3, "disagree": 0}, "mean_difference": 0.0, "mean_absolute_difference_as_percent_of_the_mean_size": 2.6, "mean_absolute_difference_in_changes_between_members_as_percent_of_their_mean_size": 9.9}}}, {"quantity": "the threshold at 0 K of dissociative ionisation, in eV", "methods_and_checks": ["A threshold is the least energy that an electron has to bring for the parts at rest, with no barrier or resonance calculated, and a negative one means that the step gives out energy. Single points in PySCF, in a triple-zeta basis with diffuse functions (quadruple zeta for CCSD(T)), on ωB97X-D3(BJ) structures, with a shared spin–orbit shift and, unless the value is vertical, zero-point energy. A member may never have been made. Each ion has the lowest form that any start reached. Other isomers weren't searched for, and may lie lower. The check that follows covers only the members that are marked as within it. On 16 measured thresholds of dissociative ionisation (of halomethanes, three hydrides and three carbonyls), ωB97M-V is off by a mean of 0.25 eV (2.1%), which passes the limit of 3% that was set beforehand, as do its trends."], "members": [{"member": "e⁻ + Al(OEt) → Al⁺ + OEt + 2 e⁻", "note": "OEt keeps 1 imaginary mode, of up to 64i cm⁻¹, which pushing the atoms that way didn't remove.", "ωB97M-V": 10.7, "PBE0-D3(BJ)": 10.85, "r²SCAN-D4": 10.93, "B2GP-PLYP-D3(BJ)": 10.92, "CCSD(T)": 11.04}, {"member": "e⁻ + AlH(OEt) → AlH⁺ + OEt + 2 e⁻", "note": "OEt keeps 1 imaginary mode, of up to 64i cm⁻¹, which pushing the atoms that way didn't remove.", "ωB97M-V": 11.41, "PBE0-D3(BJ)": 11.49, "r²SCAN-D4": 11.55, "B2GP-PLYP-D3(BJ)": 11.6, "CCSD(T)": 11.73}, {"member": "e⁻ + AlH2(OEt) → AlH2⁺ + OEt + 2 e⁻", "note": "OEt keeps 1 imaginary mode, of up to 64i cm⁻¹, which pushing the atoms that way didn't remove.", "ωB97M-V": 11.91, "PBE0-D3(BJ)": 11.84, "r²SCAN-D4": 11.91, "B2GP-PLYP-D3(BJ)": 12.02, "CCSD(T)": 12.11}], "agreement": {"margin": 0.05, "all methods": {"on_each_member's_sign": {"agree": 3, "disagree": 0}, "on_each_pair's_order": {"agree": 3, "disagree": 0}}, "PBE0-D3(BJ) against ωB97M-V": {"on_each_member's_sign": {"agree": 3, "disagree": 0}, "on_each_pair's_order": {"agree": 3, "disagree": 0}, "mean_difference": 0.0533, "mean_absolute_difference_as_percent_of_the_mean_size": 0.9, "mean_absolute_difference_in_changes_between_members_as_percent_of_their_mean_size": 18.2}, "r²SCAN-D4 against ωB97M-V": {"on_each_member's_sign": {"agree": 3, "disagree": 0}, "on_each_pair's_order": {"agree": 3, "disagree": 0}, "mean_difference": 0.123, "mean_absolute_difference_as_percent_of_the_mean_size": 1.1, "mean_absolute_difference_in_changes_between_members_as_percent_of_their_mean_size": 19.0}, "B2GP-PLYP-D3(BJ) against ωB97M-V": {"on_each_member's_sign": {"agree": 3, "disagree": 0}, "on_each_pair's_order": {"agree": 3, "disagree": 0}, "mean_difference": 0.173, "mean_absolute_difference_as_percent_of_the_mean_size": 1.5, "mean_absolute_difference_in_changes_between_members_as_percent_of_their_mean_size": 9.1}, "CCSD(T) against ωB97M-V": {"on_each_member's_sign": {"agree": 3, "disagree": 0}, "on_each_pair's_order": {"agree": 3, "disagree": 0}, "mean_difference": 0.287, "mean_absolute_difference_as_percent_of_the_mean_size": 2.5, "mean_absolute_difference_in_changes_between_members_as_percent_of_their_mean_size": 11.6}}}, {"quantity": "the threshold at 0 K of dissociative attachment, with the electron on what remains, in eV", "methods_and_checks": ["A threshold is the least energy that an electron has to bring for the parts at rest, with no barrier or resonance calculated, and a negative one means that the step gives out energy. Single points in PySCF, in a triple-zeta basis with diffuse functions (quadruple zeta for CCSD(T)), on ωB97X-D3(BJ) structures, with a shared spin–orbit shift and, unless the value is vertical, zero-point energy. A member may never have been made. Each ion has the lowest form that any start reached. Other isomers weren't searched for, and may lie lower. Thresholds of attachment aren't checked against measurements."], "members": [{"member": "e⁻ + Al(OEt) → Al⁻ + OEt", "note": "OEt keeps 1 imaginary mode, of up to 64i cm⁻¹, which pushing the atoms that way didn't remove.", "ωB97M-V": 4.72, "PBE0-D3(BJ)": 4.26, "r²SCAN-D4": 4.19, "B2GP-PLYP-D3(BJ)": 4.73, "CCSD(T)": 4.64}, {"member": "e⁻ + AlH(OEt) → AlH⁻ + OEt", "note": "OEt keeps 1 imaginary mode, of up to 64i cm⁻¹, which pushing the atoms that way didn't remove.", "ωB97M-V": 3.16, "PBE0-D3(BJ)": 3.03, "r²SCAN-D4": 3.11, "B2GP-PLYP-D3(BJ)": 3.38, "CCSD(T)": 3.23}, {"member": "e⁻ + AlH2(OEt) → AlH2⁻ + OEt", "note": "OEt keeps 1 imaginary mode, of up to 64i cm⁻¹, which pushing the atoms that way didn't remove.", "ωB97M-V": 3.83, "PBE0-D3(BJ)": 3.63, "r²SCAN-D4": 3.7, "B2GP-PLYP-D3(BJ)": 4.03, "CCSD(T)": 3.9}], "agreement": {"margin": 0.05, "all methods": {"on_each_member's_sign": {"agree": 3, "disagree": 0}, "on_each_pair's_order": {"agree": 3, "disagree": 0}}, "PBE0-D3(BJ) against ωB97M-V": {"on_each_member's_sign": {"agree": 3, "disagree": 0}, "on_each_pair's_order": {"agree": 3, "disagree": 0}, "mean_difference": -0.263, "mean_absolute_difference_as_percent_of_the_mean_size": 6.7, "mean_absolute_difference_in_changes_between_members_as_percent_of_their_mean_size": 21.2}, "r²SCAN-D4 against ωB97M-V": {"on_each_member's_sign": {"agree": 3, "disagree": 0}, "on_each_pair's_order": {"agree": 3, "disagree": 0}, "mean_difference": -0.237, "mean_absolute_difference_as_percent_of_the_mean_size": 6.1, "mean_absolute_difference_in_changes_between_members_as_percent_of_their_mean_size": 30.8}, "B2GP-PLYP-D3(BJ) against ωB97M-V": {"on_each_member's_sign": {"agree": 3, "disagree": 0}, "on_each_pair's_order": {"agree": 3, "disagree": 0}, "mean_difference": 0.143, "mean_absolute_difference_as_percent_of_the_mean_size": 3.7, "mean_absolute_difference_in_changes_between_members_as_percent_of_their_mean_size": 13.5}, "CCSD(T) against ωB97M-V": {"on_each_member's_sign": {"agree": 3, "disagree": 0}, "on_each_pair's_order": {"agree": 3, "disagree": 0}, "mean_difference": 0.02, "mean_absolute_difference_as_percent_of_the_mean_size": 1.9, "mean_absolute_difference_in_changes_between_members_as_percent_of_their_mean_size": 9.6}}}]}